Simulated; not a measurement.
{"formula": "K4CaMn3F12", "space_group": "Im-3m", "property": "magnetic ground state among collinear orders", "method": {"name": "r²SCAN+U (U = 1.7 eV on Mn)", "program": "dft", "known_error": "On oxides and halides with a U in our tests, it told rightly whether a magnet has a net moment or is an antiferromagnet in 158 of 184, missed measured ordered moments by 0.3 μB on average, and gave an order to 10 of 11 that really have none. Its competing phases and elements may have used any of our builds. Put on one zero, their energies agreed within 0.13 meV per atom in nine of ten, but about one magnetic run in fifty ended in another state."}, "notes": ["The moments are spins alone, and a site's is that within a sphere whose radius is about 0.4 of its atom's shortest bond.", "A label such as F2 counts that element's sites, in the structure's order.", "In our tests on five chlorides and bromides, the gap in r²SCAN with a U was up to 1.5 eV too narrow. We have tested no fluoride, whose gap may be several eV too narrow."], "caution": "Some of these results are doubtful; see the notes after them.", "values": {"magnetic_order": "antiferromagnetic", "kind_of_order_is_decided_in_this_method": true, "net_moment_μB_per_formula_unit": 0.0, "site_moments_μB": {"Mn": [4.2, -4.2], "F2": [0.03, -0.03]}, "list_of_orders": [{"order": "the ground state's order (spins opposed in all of the Mn–Mn pairs at 4.25 Å)", "energy_meV_per_magnetic_atom": -21}, {"order": "spins opposed in 2/3 of the Mn–Mn pairs at 4.25 Å", "energy_meV_per_magnetic_atom": -13.9}, {"order": "spins opposed in 1/3 of the Mn–Mn pairs at 4.25 Å", "energy_meV_per_magnetic_atom": -7.0}, {"order": "parallel spins", "energy_meV_per_magnetic_atom": 0}]}, "structure": {"cell": {"a": 8.5}, "sites": [["K", "8c", 0.25, 0.25, 0.25], ["Ca", "2a", 0, 0, 0], ["Mn", "6b", 0, 0.5, 0.5], ["F", "12d", 0.25, 0, 0.5], ["F", "12e", 0.2572, 0, 0]], "relaxed_in": "r²SCAN+U (U = 1.7 eV on Mn)", "starting_structure": "a calculated one from the Alexandria database"}, "ground_state": {"method": "r²SCAN+U", "program": "dft", "energy_above_hull_meV_per_atom": 12}, "notes_on_the_results": {"notes": ["By their coarse meshes of k-points, the list's energies can be several meV off.", "Spins are opposed in all of the Mn–Mn pairs at 4.25 Å and in none at 6.01 Å. The spins form alternating (111) layers, 2.5 Å apart. The pairs that F bridges at over 140° are Mn–F–Mn at 4.25 Å (180°), all opposed.", "This is the lowest state found from four collinear starts. The list's distances and energies, per Mn, are from rougher runs with fewer k-points, on the structure relaxed from parallel spins. With the full k-points, and relaxed only where that promised a gain, this state lies 21 meV per Mn below parallel spins. Relaxing this order promised next to no gain, so its structure is the one to which the parallel start relaxed."]}}